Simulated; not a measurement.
{"formula": "MgZnO2", "space_group": "R-3m", "property": "point defect", "of": {"defect": "interstitial Zn"}, "method": {"name": "HSE06 supercell at one k-point, with the atoms held where r²SCAN left them after a search in PBEsol, and corrected for its size", "program": "VASP 6.6.1, with our DFT code for the band gap and the permittivities, and pydefect 0.10.1 for the correction", "known_error": "This sort of defect wasn't checked systematically, but donors' levels deeper than 0.1 eV were 0.3 eV from measured ones on average, and anion vacancies' 0.5 eV."}, "notes": ["Charges from +2 to 0 were calculated, in a supercell of 80 atoms whose images lie 9.9 Å apart. There, at one mean-value k-point, away from Γ, VASP relaxed six defect structures with PBEsol, and then, with r²SCAN, the best at each charge that the defect held. A relaxation stops, often at its first step in the second functional, once it is predicted to gain under 4 meV more in the first or 8 meV in the second, and that gain is counted. One that runs out of steps may have up to 50 meV left. The size correction (after Kumagai and Oba) uses a static permittivity of 14.0 to 16.5 by axis.", "Only its likeliest places were calculated, so a lower one may have been missed. Only the nearest neighbours are listed, so longer bonds may be left out.", "The remaining notes are on the crystal's structure and ground state.", "The gap in r²SCAN is typically 20 to 30% too narrow, by our tests."], "caution": "Some of these results are doubtful; see the notes after them.", "structure": {"cell": {"a": 3.001, "c": 14.626}, "sites": [["Mg", "3a", 0, 0, 0], ["Zn", "3b", 0, 0, 0.5], ["O", "6c", 0, 0, 0.2523]], "relaxed_in": "r²SCAN", "starting_structure": "a calculated one from the Alexandria database"}, "values": {"host_band_gap_eV": 4.47, "stable_charges": null, "transition_levels": [{"charges": "+2/+1", "above_valence_band_eV": null, "below_conduction_band_eV": null}, {"charges": "+1/0", "above_valence_band_eV": null, "below_conduction_band_eV": null}]}, "ground_state": {"method": "r²SCAN", "program": "our DFT code", "energy_above_hull_meV_per_atom": 50, "magnetic_order": "none"}, "notes_on_the_results": {"notes": ["VASP then ran HSE06 on two of the defect's structures and on the perfect cell, with the atoms held. Those are the states that were stable in r²SCAN or might become so, and the hybrid hasn't tested any other charge. The valence-band top is the perfect cell's highest level, moved by r²SCAN's step from its k-point to the true top, and the gap of 4.5 eV is HSE06's by our DFT code.", "As the Fermi level rises through the gap, the defect's charge seems to go from +2 to +1, then 0. (+2/+1) isn't settled: at a charge of +1, the study in r²SCAN, with self-interaction taken out, traps its electron, and the hybrid binds it less than that study does, and by under 0.6 eV if at all, on a structure from that study. (+1/0) isn't settled: at a charge of +1, the study in r²SCAN, with self-interaction taken out, traps its electron, and the hybrid binds it less than that study does, and by under 0.6 eV if at all, on a structure from that study. It isn't known whether the defect can turn negative.", "Counting from the valence-band top, the study from r²SCAN's energies, in the same gap, has (+2/+1) at 3.60 eV; (+1/0) not settled. That study's energy at a charge of +1 isn't plain r²SCAN's, whose self-interaction tends to spread a carrier. The trapped electron's energy is taken from its orbital, as calculated in the same structure without that carrier. Not all of that study's levels are settled.", "At a charge of +2, it has 4 O at 1.83 to 2.00 Å.", "With self-interaction taken out, the study in r²SCAN traps an electron 0.87 eV from the conduction-band bottom, at a charge of +1. Methods can differ by half an eV or more on such a carrier, even on one structure.", "These further numbers aren't settled. A state at a charge of +1 isn't counted, since a carrier is bound less than in r²SCAN with its self-interaction taken out. If it is counted, then by HSE06's own states, at +2 and +1, (+2/+1) lies 0.27 eV below the conduction-band bottom.", "HSE06 often makes so wide a gap too narrow, by a few tenths of an eV or, in the widest, by over 2 eV, so levels may lie further from one edge or both than is given, and one just inside the true gap may be missed."]}, "run_times": {"this_property": ["Our DFT code, r²SCAN single point (4 atoms, 256 k-points): 5 s on 4 vCPUs (AMD EPYC).", "Our DFT code, HSE06 single point with band energies (4 atoms, 196 k-points, bands at 2 k-points): 9 s on 16 vCPUs (AMD EPYC).", "Our DFT code, r²SCAN single point with band energies (4 atoms, 500 k-points, bands at 4 k-points): 3 s on 4 vCPUs (AMD EPYC).", "Our DFT code, r²SCAN DFPT Γ-point phonons, permittivity and Born charges with their ground state (4 atoms, 256 k-points, further k-points of its own for the field's response): 10 s on 4 vCPUs (AMD EPYC).", "pydefect, finite-size charge corrections, 13 runs: 2 to 5 s each on 4 vCPUs (Intel Xeon), summing to 32 s.", "Its runs, timed or not, include those on the perfect crystal, and the semilocal search for the defect's structures."]}}